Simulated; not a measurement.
{"formula": "FeNi5Pt6", "space_group": "Immm", "property": "electric field gradients and quadrupole couplings", "method": {"name": "r²SCAN", "program": "our DFT code", "known_error": "These runs use our DFT code's usual PAW data, as the ground state did."}, "notes": ["The gradients are for atoms at rest. Vzz is the tensor's principal value of largest size. A coupling is the size of eQVzz/h, for the isotope's tabulated quadrupole moment Q (Stone, IAEA, INDC(NDS)-0833, 2021). A site's number counts its element's sites in the structure's order.", "Spin–orbit coupling is left out, which can move the gradients at and beside Pt. In our tests it moved some heavy elements' by next to nothing, and Bi's in Bi₂Se₃ by over half.", "The gradients are those of the magnetic state, whose order, uneven filling of the orbitals or slight distortion can give a site a gradient or an asymmetry that the structure's symmetry forbids. Where it makes a site's atoms differ, the largest is given. An NQR line leaves out the hyperfine field of that order, which would split it.", "The remaining notes are on the crystal's structure and ground state.", "r²SCAN puts the magnetic metals Cr, Fe and Co too low in energy beside many of their compounds, so one that has been made can seem unstable, most of all where that element is among its competing phases.", "A non-collinear magnetic order, of which none was calculated, may be lower.", "r²SCAN can give a metal moments that are too large, or that the real one lacks, and can choose the wrong order."], "caution": "Some of these results are doubtful; see the notes after them.", "structure": {"cell": {"a": 3.834, "b": 7.218, "c": 11.495}, "sites": [["Fe", "2a", 0, 0, 0], ["Ni", "2d", 0.5, 0, 0.5], ["Ni", "4i", 0, 0, 0.337], ["Ni", "4j", 0.5, 0, 0.1662], ["Pt", "4h", 0, 0.2528, 0.5], ["Pt", "8l", 0, 0.2498, 0.1675]], "relaxed_in": "r²SCAN", "starting_structure": "a calculated one from the Alexandria database"}, "values": {"sites": {"Fe": {"Vzz_1e21_V_per_m2": -1.37, "asymmetry": 0.08}, "Ni1": {"Vzz_1e21_V_per_m2": 6.63, "asymmetry": 0.61, "isotope": "61Ni", "quadrupole_coupling_size_MHz": 26.0, "highest_NQR_line_MHz": 13.8}, "Ni2": {"Vzz_1e21_V_per_m2": 1.76, "asymmetry": 0.23, "isotope": "61Ni", "quadrupole_coupling_size_MHz": 6.88, "highest_NQR_line_MHz": 3.47}, "Ni3": {"Vzz_1e21_V_per_m2": 2.88, "asymmetry": 0.35, "isotope": "61Ni", "quadrupole_coupling_size_MHz": 11.3, "highest_NQR_line_MHz": 5.75}, "Pt1": {"Vzz_1e21_V_per_m2": 6.55, "asymmetry": 0.28, "Vzz_axis": "along b"}, "Pt2": {"Vzz_1e21_V_per_m2": 6.97, "asymmetry": 0.04, "Vzz_axis": "along b"}}}, "ground_state": {"method": "r²SCAN", "program": "our DFT code", "energy_above_hull_meV_per_atom": 3, "magnetic_order": "ferromagnetic"}, "notes_on_the_results": {"notes": ["At Pt2, a coarser mesh of k-points changes the gradient by 5%.", "By Löwdin's projections in our DFT code, Pt1's d orbitals hold 9.03 electrons, and dxy + dx²−y² − (dxz + dyz)/2 − dz² is −0.08, with z along the axis of Vzz; Pt2's d orbitals hold 9.03 electrons, and dxy + dx²−y² − (dxz + dyz)/2 − dz² is −0.09, with z along the axis of Vzz. These counts move charge from anions to cations, so they compare only between sites with like neighbours, and to about 0.03 electron. A positive imbalance makes Vzz more positive, but uneven p orbitals, which aren't counted, often outweigh it.", "The gradient at Pt1 and Pt2 is what is left of large parts that cancel.", "The gradient at Ni1, Ni2 and Ni3 is less sure than the known error says. In our repeats of gradients over 0.3 × 10²¹ V/m² that passed our other checks, our DFT code's and VASP's sizes differed by over a quarter at 17 of 48 sites of Ni, against 4% of the sites of most other elements.", "At Fe, Ni1, Ni2 and Ni3, a coarser mesh of k-points may change the gradient by up to a quarter, or by 0.04 × 10²¹ V/m² where it is small.", "We haven't compared a gradient at Pt1 and Pt2 with measurement, so the known error doesn't cover it."]}, "run_times": {"this_property": ["Our DFT code, r²SCAN single point with electric field gradients (12 atoms, 1,152 k-points, spin-polarised): 80 s on 16 vCPUs (Intel Xeon).", "Our DFT code, r²SCAN single point with electric field gradients on a coarser k-mesh as a check (12 atoms, 540 k-points, spin-polarised): 4.7 min on 4 vCPUs (Intel Xeon).", "Our DFT code, r²SCAN single point (12 atoms, 540 k-points, spin-polarised): 2.6 min on 16 vCPUs (Intel Xeon).", "Together these used 81 vCPU-minutes."]}}